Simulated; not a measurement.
{"formula": "Na2Nb2Se3S", "space_group": "P3m1", "property": "effective masses", "method": {"name": "r²SCAN without spin–orbit coupling or phonons, as the bare bands' conductivity masses, averaged over each edge's carriers at 300 K", "program": "The DFT code and BoltzTraP2 26.3.1", "known_error": "In our tests against HSE06 with spin–orbit coupling, r²SCAN's mean masses were 8% off for the electrons of 12 semiconductors and 13% off for the holes of nine, which were mostly too light."}, "notes": ["A carrier's mass is the harmonic mean over directions.", "The distance to the next band is the least at one k-point, among the states within 0.1 eV of the edge.", "Coordinates of k are in the reciprocal axes of the conventional cell."], "values": {"electron_mass_mₑ": 0.64, "electron_masses_by_direction_mₑ": {"in the ab plane": 0.8, "along c": 0.45}, "electron_density_of_states_mass_mₑ": 2.1, "effective_density_of_conduction_states_at_300_K_per_cm3": 7.8e+19, "conduction_bottom_at": "near k = (0.16, 0.15, 0)", "distance_to_the_next_conduction_band_eV": 0.5, "hole_mass_mₑ": 0.72, "hole_masses_by_direction_mₑ": {"in the ab plane": 0.83, "along c": 0.57}, "hole_density_of_states_mass_mₑ": 0.72, "effective_density_of_valence_states_at_300_K_per_cm3": 1.5e+19, "valence_top_at": "Γ", "distance_to_the_next_valence_band_eV": 0.53}, "structure": {"cell": {"a": 3.526, "c": 14.685}, "sites": [["Na", "1a", 0, 0, 0], ["Na", "1a", 0, 0, 0.4915], ["Nb", "1a", 0, 0, 0.2357], ["Nb", "1a", 0, 0, 0.7448], ["Se", "1b", "1/3", "2/3", 0.6323], ["Se", "1b", "1/3", "2/3", 0.8572], ["Se", "1c", "2/3", "1/3", 0.3488], ["S", "1c", "2/3", "1/3", 0.1326]], "relaxed_in": "r²SCAN", "starting_structure": "a calculated one from the Open Quantum Materials Database"}, "ground_state": {"method": "r²SCAN", "program": "dft", "energy_above_hull_meV_per_atom": 7, "magnetic_order": "none"}, "notes_on_the_results": {"notes": ["The remaining notes are on the crystal's structure and ground state.", "At its size, the gap in r²SCAN is typically 20 to 40% too narrow, by our tests, and can be under half the real one."]}, "run_times": {"this_property": ["r²SCAN single point with band energies, 3 runs (8 atoms, 225 k-points): from 7 s (bands at 1 k-point) to 11 s (bands at 50 k-points) on 4 vCPUs (AMD EPYC), summing to 26 s.", "r²SCAN single point with band energies, 4 runs (8 atoms, 225 k-points): from 8 s (bands at 320 k-points) to 14 s (bands at 265 k-points) on 16 vCPUs, summing to 45 s.", "BoltzTraP2, band interpolation and Boltzmann transport (8 atoms, 4 bands, 511 irreducible k-points): 37 s on 4 vCPUs (Intel Xeon).", "Together these used 16 vCPU-minutes."]}}